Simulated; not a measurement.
{"material": "amorphous Hf₆₂Mg₁₇Zr₁₅Si₆ oxynitride with 11% N", "nominal_atomic_percent": {"Hf": 22.67, "Mg": 6.22, "N": 6.98, "O": 56.45, "Si": 2.19, "Zr": 5.49}, "how_its_cells_were_made": "The learned potential PET-MAD-S 1.6 cooled 6 melts of about 99 atoms (starting temperature 4100 to 4500 K) at 89 to 270 K/ps, with its pressure corrected to DFT's, to 45% of their starting temperature, and then to 300 K in a few ps. VASP, in r²SCAN+rVV10 without spin, then relaxed each glass's atoms and volume at 0 K. Springs kept the hot anions from pairing. So fast a quench leaves more disorder than a real glass has, and the composition may really crystallise or unmix.", "cell": "Number 4 of 6. One cell's values scatter about the glass's.", "atoms_in_the_cell": {"Hf": 23, "Mg": 6, "N": 8, "O": 58, "Si": 3, "Zr": 6}, "structure": {"method": "A learned potential's quench, last relaxed in r²SCAN+rVV10 by our DFT code.", "cubic_cell_side_angstrom": 10.778, "positions_angstrom": {"Hf": [[4.86, 8.17, 8.01], [3.02, 9.79, 2.71], [0.11, 9.5, 4.03], [1.85, 10.28, 6.92], [3.0, 2.56, 3.32], [7.32, 10.52, 8.08], [3.33, 7.61, 5.29], [10.76, 2.66, 8.55], [0.02, 0.96, 1.4], [8.03, 8.82, 5.42], [2.73, 5.2, 8.23], [2.37, 3.13, 0.03], [7.65, 1.95, 10.44], [5.65, 7.21, 2.82], [9.11, 3.35, 2.83], [7.27, 10.18, 2.47], [9.1, 6.62, 2.97], [1.93, 5.84, 2.79], [4.74, 10.69, 5.35], [6.48, 2.49, 4.69], [0.85, 4.71, 5.6], [5.69, 4.31, 1.86], [4.6, 1.87, 8.1]], "Mg": [[7.2, 7.09, 0.17], [4.65, 1.29, 0.78], [5.81, 4.89, 9.51], [8.29, 4.95, 5.71], [2.43, 9.01, 10.51], [5.39, 9.6, 10.67]], "N": [[1.78, 6.84, 9.64], [1.72, 4.99, 0.93], [5.61, 6.11, 0.77], [8.76, 2.91, 9.0], [0.4, 9.89, 10.62], [3.51, 0.69, 3.84], [0.74, 1.73, 10.3], [3.75, 6.61, 7.07]], "O": [[8.95, 5.21, 7.54], [5.65, 1.48, 6.24], [9.8, 7.9, 4.43], [2.8, 7.85, 1.71], [3.79, 1.93, 9.94], [3.77, 4.78, 9.97], [4.52, 8.85, 3.85], [0.53, 0.07, 5.48], [8.51, 0.14, 9.7], [3.96, 5.67, 2.49], [0.0, 2.97, 6.45], [1.78, 2.05, 1.76], [10.41, 4.65, 9.67], [10.05, 7.4, 9.16], [7.48, 8.52, 9.56], [1.8, 3.5, 8.8], [7.86, 5.59, 9.76], [1.02, 10.23, 2.44], [3.73, 10.3, 0.9], [5.38, 10.09, 8.69], [1.98, 8.97, 4.51], [0.34, 0.64, 8.02], [8.69, 9.0, 7.33], [7.85, 6.91, 5.97], [2.36, 10.35, 8.97], [9.13, 2.18, 1.12], [0.83, 5.89, 7.37], [7.07, 3.05, 2.74], [2.68, 4.22, 6.28], [9.08, 10.23, 1.61], [7.37, 8.3, 3.51], [8.99, 10.38, 4.33], [6.46, 0.52, 0.89], [8.3, 0.8, 6.66], [1.6, 4.01, 3.8], [4.71, 3.89, 7.86], [1.03, 8.49, 7.38], [4.2, 8.08, 9.92], [4.93, 6.49, 4.69], [6.24, 8.71, 1.43], [0.31, 6.94, 2.3], [1.84, 6.37, 4.79], [8.47, 2.9, 4.82], [7.1, 5.77, 2.96], [4.08, 2.99, 1.63], [6.36, 0.44, 3.97], [6.54, 4.16, 5.87], [9.78, 5.08, 4.34], [6.43, 1.54, 8.82], [3.67, 9.22, 6.53], [3.31, 0.92, 6.77], [6.14, 6.65, 8.21], [4.71, 3.49, 4.18], [9.52, 4.95, 1.7], [6.26, 9.37, 6.34], [8.99, 7.46, 0.98], [6.34, 3.46, 0.13], [10.33, 1.82, 3.36]], "Si": [[8.89, 4.56, 9.05], [0.74, 7.24, 8.36], [0.97, 0.24, 9.52]], "Zr": [[8.12, 7.11, 8.0], [4.69, 4.86, 5.92], [9.28, 9.21, 10.58], [0.06, 6.07, 0.3], [3.58, 6.43, 0.36], [9.7, 1.38, 5.46]]}}, "density": {"method": "The volume that VASP's r²SCAN+rVV10 gave after the learned potential's quench.", "known_error": "It was 4% from the measured density (root mean square) in 45 oxide glasses and dense films.", "g_per_cm3": 7.86}, "thermal_conductivity": {"method": "Calculated by the harmonic theory of Allen and Feldman, in r²SCAN+rVV10 without spin, by our plane-wave PAW DFT code. That relaxed the cell's atoms again at its volume, to 0.003 eV/Å, and found its force constants by perturbation theory, at 500 eV and Γ. They were interpolated to 4×4×4 wavevectors, with the long-ranged forces of the Born charges. A mode's diffusivity sums its couplings to the others by the heat flux, and we gave that sum's delta function a Gaussian's standard deviation of 1.1 meV, which is four spacings of the lower half of the modes. The modes have Bose–Einstein statistics, and the structure is frozen at every temperature. Anharmonicity, the long free paths of sound waves, any electrons' heat and a film's interfaces are left out.", "known_error": "It usually reads low, and it failed its check on films. For about 55 bulk oxide glasses at room temperature, it gave a median 0.8 of the measured value, and 0.65 to 1.1 for eight in ten. About a quarter of those were measured as diffusivities, which we multiplied by our own heat capacities. For 19 oxide and nitride films the median was 0.8 too, but that range was 0.5 to 1.6, and it predicted the changes between one laboratory's films no better than assuming none. In–Zn and In–Ga–Zn oxides read 0.45 to 0.75, and no oxide of Hf or Zr could be checked. Other temperatures are nearly unchecked, and the cold values can be much lower still, as Si₃N₄'s was at 100 K.", "at_300_k_w_per_m_k": 0.84, "along_x_y_and_z_at_300_k_w_per_m_k": [0.842, 0.812, 0.867], "by_temperature_w_per_m_k": {"100 K": 0.402, "150 K": 0.566, "200 K": 0.689, "250 K": 0.777, "300 K": 0.84, "400 K": 0.919, "500 K": 0.963, "600 K": 0.989}}, "dielectric_response": {"method": "Perturbation theory in r²SCAN+rVV10 by our DFT code, on a shifted 2×2×2 mesh, with the ions' part from the harmonic modes at Γ. One soft mode can dominate that part in a cell.", "known_error": "These weren't themselves checked against measurements. In 356 oxide cells both constants were a median 2% above those of a method in VASP, whose static constant erred by about 25% against measured oxides. That one was 1.6 to 1.8 times too high for five of nine films with much La or Zr, and only 0.4 to 0.6 of the four highest measured constants, those of Nb₂O₅, SrTa₂O₆, LaLuO₃ and a bismuth borate.", "electronic_dielectric_constant": 4.52, "static_dielectric_constant": 20.7, "mean_born_charges_e": {"Hf": 4.98, "Mg": 2.23, "N": -2.92, "O": -2.48, "Si": 3.17, "Zr": 4.91}}, "notes_on_the_results": {"remarks": ["1 of the 6 melts showed Bragg peaks at first, and ended amorphous only when cooled again, faster."]}, "run_times": ["r²SCAN+rVV10 relaxation, perturbation theory with a field and Allen–Feldman sums in our DFT code (104 atoms): 873 s on 16 vCPUs (AMD EPYC)."]}